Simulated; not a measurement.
{"property": "adsorption energy", "adsorbate": "BuSH", "adsorbate_name": "butanethiol", "adsorbate_formula": "C4H10S", "surface": "bare Cu₂O(111)", "series": ["Adsorption of H2S and the thiols, RSH, on bare Cu₂O(111), changing the group R", "Adsorption of butyl compounds, BuX, on bare Cu₂O(111), changing the head group X", "Adsorption of BuSH on bare oxides, changing the oxide"], "definition": "The energy of the slab with one adsorbate, less those of the relaxed clean slab and the free adsorbate, so that a negative one means binding. It has no zero-point, thermal or spin–orbit term.", "method": "Plane-wave PAW DFT, with a dipole correction and Gaussian smearing of 0.01 eV, extrapolated to none. r²SCAN+rVV10 relaxed the slabs at a cutoff of 570 eV with the Γ point. rev-vdW-DF2, RPBE-D3, HSE06-D3 and ωB97M-V are self-consistent single points on those structures, at 510 eV (570 for ωB97M-V). D3 is the dftd3 library's, with zero damping for RPBE and Becke–Johnson damping for HSE06. The free adsorbate is in a box, at Γ, relaxed from a conformer that the learned potential OrbMol chose. The DFT code's cutoffs are the middle of a smooth edge, and its single points have its search for lower electronic states. The slab's runs have no spin, and that with the adsorbate was tested for a magnetic state.", "slab": "The slab was cut from the bulk crystal, with 4 trilayers, of which the lowest 2 are held. Its back is bare and relaxed. Its cell has 32 O and 64 Cu, and one adsorbate on one side, which is 0.81 per nm².", "search": "The learned potential PET-MAD with D3 and another learned potential proposed poses from 240 starts and 48 further moves. DFT took a few steps in 10 trials, and went on to relax 4. The search was for the whole molecule, and didn't look for its reactions, whose products may lie much lower. Starts were put in contact, so a barrier may lie between the gas and a structure here.", "known_errors": "Against 25 measured energies of small molecules on bare MgO, TiO₂ and ZnO, r²SCAN+rVV10 passed our check. It missed them by 0.12 eV on average (20% of their mean), always binding too strongly, and changes between like cases by 0.08 eV (23%). The other methods' errors in the energies were 9% in rev-vdW-DF2, 17% in RPBE-D3, 24% in HSE06-D3 and 19% in ωB97M-V. None of those adsorbates had S, so this case counts as unchecked. In 76 adsorptions of molecules on silicon and, less often, its oxide and nitride, mostly weak ones, the mean differences from our values corrected to CCSD(T) were 8% (0.05 eV) for r²SCAN+rVV10, 10% for rev-vdW-DF2, 12% for ωB97M-V, 15% for RPBE-D3 and 17% for HSE06-D3. In 70 random cases, two searches that were at least as thorough as this one differed by over 0.05 eV in five (by up to 1.2 eV, or about 50%), and in a sixth only one of them found a minimum with the molecule whole. So a lower structure is missed in a few per cent or more. In 25 cases, 1.3 to 2 times the area moved the energy by 0.02 eV on average (1%), and 0.19 at most. In 27 cases on nine crystalline faces, a slab half as thick again moved it by 0.01 eV on average (1%) and 0.08 at most, but on rutile TiO₂(110) the thickness moved it by up to 0.3 eV (12%).", "notes": ["This is the stoichiometric face, whose singly bonded Cu have sunk sideways, 1.6 Å from their sites, and move easily. A face without them may be more stable, and wasn't tried.", "Relaxed again without the adsorbate, the slab ended 0.11 eV below its first form in r²SCAN+rVV10, and the energies count from that lower one. The search was then made again on the lowered slab, and its counts are of that second one."], "adsorption_energy_eV": {"r²SCAN+rVV10": -1.83, "rev-vdW-DF2": -1.59, "RPBE-D3": -1.96, "HSE06-D3": -2.0, "ωB97M-V": -1.89}, "agreement": "The 5 functionals agree on the sign. They span 0.41 eV, or 22% of r²SCAN+rVV10's value.", "log10_of_the_desorption_rate_per_s": {"about": "Only an estimate, which takes the binding energy for the barrier. Its prefactor of 1e16 per second is assumed, and could be off by two or three powers of ten. Each 0.1 eV of error in the energy is about another, and r²SCAN+rVV10 mostly binds too strongly, so the true rate is probably higher, and may lie outside the range. A reaction may come first.", "150 °C": {"r²SCAN+rVV10": -6, "range_over_the_functionals": [-8, -3]}, "300 °C": {"r²SCAN+rVV10": 0, "range_over_the_functionals": [-2, 2]}}, "in_r²SCAN+rVV10": {"geometry": {"about": "A bond here is a distance within 0.4 Å of the sum of two covalent radii, or 0.3 Å with H.", "binding": "Its S is bonded to 1 Cu of the surface.", "bonds_to_the_surface": {"adsorbate S (which had bonds to 1 C and 1 H) to surface Cu (which had bonds to 1 O)": {"ang": [2.16], "bond_index_ICOBI": [0.44]}}, "height_of_its_lowest_S_over_the_outermost_O_ang": 1.65, "its_most_changed_bonds_free_and_adsorbed_ang": {"S–C": [[1.82, 1.846]], "C–H": [[1.092, 1.107], [1.095, 1.096], [1.096, 1.095], [1.092, 1.091]], "S–H": [[1.343, 1.354]]}, "angles_free_and_adsorbed_deg": {"at its bonded S": [[96.6], [98.2]]}, "largest_move_in_the_slab_but_for_H_ang": {"Cu": 0.8}, "shortest_distance_to_its_periodic_images_ang": 6.35}, "parts_of_the_energy_eV": {"straining_the_slab": 0.39, "straining_the_adsorbate": 0.1, "between_its_periodic_images_without_the_slab": 0.0, "joining_the_two_in_those_shapes": -2.32}, "rVV10's_term_within_the_whole_eV": -0.47, "bader_charges_e": {"net_on_the_adsorbate's_atoms": 0.14, "at_its_closest_bonds_before_and_after": {"adsorbate S (which had bonds to 1 C and 1 H)": [0.0, -0.04], "surface Cu (which had bonds to 1 O)": [0.33, 0.47]}}, "dipole_of_the_free_adsorbate_debye": 1.87, "shift_of_the_vacuum_level_on_adsorption_eV": -0.83, "structure": {"about": "In Å, from the slab's nearest atom, with z along the outward normal.", "cell_ang": [[11.965, 0.0, 0.0], [-5.982, 10.362, 0.0], [0.0, 0.0, 30.0]], "adsorbate": ["C 1.99 4.29 2.48", "C 2.46 3.16 3.39", "C 2.13 1.76 2.86", "C 0.65 1.43 2.92", "S 0.23 -0.19 2.14", "H 2.48 4.21 1.49", "H 0.91 4.27 2.30", "H 2.25 5.27 2.90", "H 2.02 3.28 4.39", "H 3.54 3.23 3.51", "H 2.48 1.67 1.82", "H 2.69 1.01 3.44", "H 0.04 2.16 2.38", "H 0.30 1.36 3.95", "H 1.46 -0.75 2.17"], "nearest_atoms_of_the_slab": ["Cu 0.00 0.00 0.00", "O -0.62 2.99 0.45", "Cu 3.37 5.18 -0.33", "O 2.82 -1.56 0.40", "O 2.72 1.95 -0.55", "Cu 2.79 0.11 -0.31", "Cu 0.96 2.51 -0.34", "Cu 4.30 2.85 -0.19", "Cu 1.35 -2.39 -0.26", "Cu -0.74 4.67 -0.21", "Cu -2.09 2.12 -0.10", "O 5.82 3.51 0.54", "O 2.38 5.20 -1.96", "O 2.51 8.08 0.59", "Cu 1.02 7.31 -0.05", "Cu 5.80 5.19 -0.10", "O -0.55 6.47 -0.54"]}}, "orbital_levels_from_the_vacuum_eV": {"about": "A thin slab's edges differ from a thick crystal's, and may be those of either face. An empty level within 1.2 eV of the vacuum is left out.", "r²SCAN+rVV10": {"free_adsorbate": {"highest_filled": -5.72}, "clean_slab_on_the_mesh": {"highest_filled": -5.04, "lowest_empty": -4.18}, "with_the_adsorbate_on_the_mesh": {"highest_filled": -4.21, "lowest_empty": -3.29, "shares_of_those_on_the_adsorbate": [0.0, 0.01]}}, "HSE06": {"free_adsorbate": {"highest_filled": -6.34}, "clean_slab_on_the_mesh": {"highest_filled": -5.63, "lowest_empty": -3.61}, "with_the_adsorbate_on_the_mesh": {"highest_filled": -4.86, "lowest_empty": -2.76, "shares_of_those_on_the_adsorbate": [0.0, 0.01]}}}, "runs_below": "They are those on the slab with its adsorbate, and any that ran out of memory. The references' had like inputs, and are left out with their warnings. The first steps were stopped after six on purpose, which the DFT code can call a failure.", "run_times": ["relaxations with a learned potential, and not DFT, 2 runs (111 atoms): 34 to 52 s each on one shared H100.", "search for poses with the learned potential PET-MAD-S 1.6.0 and D3, 2 runs (111 atoms): 1,087 to 1,502 s each on 16 vCPUs (AMD EPYC, Intel Xeon).", "r²SCAN+rVV10 first steps from several poses in the DFT code, 6 runs (111 atoms): 230 to 1,587 s each on 8 vCPUs (AMD EPYC, Intel Xeon).", "r²SCAN+rVV10 relaxation, 8 runs (111 atoms): 57 to 700 s each on 8 vCPUs (AMD EPYC, Intel Xeon).", "run in the DFT code that needed more memory, 4 runs: 220 to 898 s each on 8 vCPUs (AMD EPYC, Intel Xeon).", "r²SCAN+rVV10 single point, 3 runs (111 atoms): 240 to 442 s each on 16 vCPUs (AMD EPYC, Intel Xeon).", "rev-vdW-DF2 and RPBE single points (111 atoms): 122 s on 8 vCPUs (Intel Xeon).", "HSE06 single point (111 atoms): 722 s on 8 vCPUs (AMD EPYC).", "ωB97M-V single point (111 atoms): 2,077 s on 16 vCPUs (Intel Xeon)."]}